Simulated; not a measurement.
{"formula": "BaRh2Si2", "space_group": "I4/mmm", "property": "orbital make-up of the electronic states", "method": {"name": "r²SCAN, with Löwdin's projections of the states", "program": "our DFT code", "known_error": "In our tests on 61 crystals, our DFT code and VASP agreed within 0.05 eV on a centre and 1 point on a share nine times in ten, but another choice of orbitals often changes a share by 10 to 60% of itself, and typically moves a centre by 0.1 eV, or by 0.3 for an early metal's d and 0.7 for a metal's p."}, "notes": ["Our DFT code projects the states on free atoms' orbitals, made orthogonal by Löwdin's method, and our own script averages over energy, so counts and shares are approximate.", "A shell's centre is the mean energy of the middle 80% of its filled states, over all its element's atoms, and its marks are the means around their 10% and 90% points. Its count includes its share of the bonds, so a formally empty shell has one too.", "Energies are from the Fermi level, and states are counted down to −12 eV, or −17 for Ba 5p and Si 3p. A shell may have gaps between its marks, so its centre is a mean and needn't be a level. Weight in a distant band can pull a mark far out, and the centre too.", "Densities of states are of both spins, and are converged to about 5%, except beside narrow peaks and in dips. Those at the Fermi level are averaged over about 0.1 eV, so beside a steep edge they take in its tail.", "The rest of the states lies in shells that aren't named, such as most elements' outer s, or in no orbital, as between the atoms. Most metals' empty p shells aren't projected on, so their neighbours' counts and shares take in part of that weight.", "The empty d shell of Ba is projected on for the shares, and not for the counts.", "The d shell of Ba is wide enough to take in part of the neighbours' states, so its weight at the Fermi level can be too high.", "These states are calculated without spin–orbit coupling, which would split Ba 5p."], "caution": "The crystal's structure or ground state is in some doubt; see the notes after the results.", "values": {"filled_shells": {"Ba 5p": {"electrons_per_atom": 6.0, "centre_eV": -13.75, "lower_mark_eV": -14.1, "upper_mark_eV": -13.0}, "Rh 4d": {"electrons_per_atom": 8.4, "centre_eV": -3.41, "lower_mark_eV": -5.6, "upper_mark_eV": -1.7}, "Si 3p": {"electrons_per_atom": 2.9, "centre_eV": -3.39, "lower_mark_eV": -5.8, "upper_mark_eV": -0.9}}, "states_at_the_fermi_level_per_eV_per_atom": 0.23, "mean_states_per_eV_per_atom_in_ranges_from_the_fermi_level": {"−1.5 to 0 eV": 0.35, "−0.3 to 0 eV": 0.23, "0 to 0.3 eV": 0.28, "0 to 1.5 eV": 0.58}, "shares_at_the_fermi_level_percent": {"Si 3p": 37, "Rh 4d": 31, "Ba 5d": 18, "the rest": 14}, "states_at_the_fermi_level_per_eV_per_atom_of_its_element": {"Ba 5d": 0.21, "Rh 4d": 0.18, "Si 3p": 0.21}}, "structure": {"cell": {"a": 4.105, "c": 12.236}, "sites": [["Ba", "2a", 0, 0, 0], ["Rh", "4d", 0, 0.5, 0.25], ["Si", "4e", 0, 0, 0.3443]], "relaxed_in": "r²SCAN", "starting_structure": "a calculated one from the Open Quantum Materials Database"}, "ground_state": {"method": "r²SCAN", "program": "our DFT code", "energy_above_hull_meV_per_atom": 20, "magnetic_order": "none"}, "notes_on_the_results": {"notes": ["Within 1.5 eV of the Fermi level the density of states, per eV and atom and averaged over about 0.1 eV, is highest (0.89) at +0.70 eV. Within 1.5 eV of the Fermi level it is lowest (0.22) at −0.05 eV.", "The remaining notes are on the crystal's structure and ground state.", "The crystal lies 20 meV per atom above another structure of this formula, one from the Materials Project in space group P2_1/c."]}, "run_times": {"this_property": ["Our DFT code, r²SCAN single point with density of states, 2 runs (5 atoms, 9×9×9 k-mesh, 17×17×17 k-mesh for the density of states): 13 to 17 s each on 16 vCPUs (Intel Xeon).", "Of these, the runs added for the analysis of the shells (methods run: r²SCAN) used 3.5 vCPU-minutes.", "Of these, the runs added for the analysis of the Fermi level (methods run: r²SCAN) used 4.5 vCPU-minutes.", "A calculation may also rest on runs that weren't added for it."]}}